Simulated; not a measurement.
{"material": "amorphous Sc₀.₇Zn₀.₃O₁.₃₅ on monolayer WS₂", "family": "amorphous insulators on monolayer channels", "design": {"channel": "WS2", "host": "Sc", "guest": "Zn", "share": 0.3, "nitrogen": 0}, "what": "one periodic stack of amorphous Sc₀.₇Zn₀.₃O₁.₃₅ and monolayer WS₂, with two interfaces", "formula": "Sc38W12Zn16H8O77S24", "method": "A stack is periodic, with one perfect trigonal prismatic sheet of 12 formula units between the two faces of a film of the insulator. The film was melted and quenched alone by the learned potential PET-MAD, with every mass set to 25 u, and four hydrogens on each face, which extra anions balance (two H₂O in an oxide). Restraints kept it within 21 Å, the anions apart, and each hydrogen on an anion near its face. That potential, with D3's dispersion, laid the sheet on the film and set the stack's height. Then r²SCAN+rVV10 relaxed its atoms for up to about eight steps at Γ, and r²SCAN at one other k-point lined up the sheet and the film's middle by the potentials at their atoms. The insulator's edges are medians over 6 cells of the glass alone, which PET-MAD quenched and r²SCAN relaxed. They are from PBE0 with 1/ε∞ of exact exchange, in one snapshot of PET-MAD's zero-point and 300 K vibrations. The sheet is cut from the 2H crystal, as r²SCAN+rVV10 relaxes that. Its edges are the free sheet's in HSE06, each moved as spin–orbit coupling moves r²SCAN's. The code is our DFT code, but for the crystal, the spin–orbit shifts and the glass's ε∞, which are VASP's.", "check_against_measurements": {"summary": "This method failed its check, against 20 barriers for holes by photoemission on MoS₂ and WS₂ of one or more layers. A change of insulator was 1.31 eV off (root mean square), where 0.5 was allowed and predicting no change gives 1.28. The values were 1.0 eV off, and the worst, one each of TiO₂ and ZnO, 2.5 eV. Three changes of channel on silica were 0.95 eV off, against 0.57. Six conduction edges by internal photoemission were from 0.4 eV too low to 1.4 eV too high. These figures are from before hydrogen was tethered to the anions in the melt. The channel's gap, which the barrier for electrons subtracts, is unchecked, as are the density, the permittivity and the bonds.", "properties": {}}, "caveats": ["The barriers rest on the dipoles of the film's faces, which the potential and the assumed amount of hydrogen set, and the standard errors leave that out. The potential feels no long-range field, and nothing keeps a film unpolarised. So a stack's barriers are for the film's middle, between faces whose own can differ by 2 eV. An insulator that is grown on a sheet may meet it quite differently, and its screening of the sheet's gap isn't included.", "A stack has a gap if r²SCAN gives it over 0.3 eV at its one k-point. The others are averaged in, and the mean is unsound if they are the majority.", "By our own rule, a cell is partly crystallised if its cations' strongest Bragg peak is over half a perfect crystal's. Glassy ones have 0.15 to 0.4 of it, and some lie between.", "The hybrid's gaps of these glasses can miss those of real films by about 2 eV either way. Silica's is 9.9 eV against a measured 8.9 (Afanas'ev and Stesmans, 2000).", "The quick quench leaves defects in some films, such as molecules of water, or silicon with under four anions."], "this_stack": {"electron_barrier_ev": 2.421, "hole_barrier_ev": 0.711, "r2scan_gap_at_one_k_point_ev": 1.736}, "mean_of_all_stacks": {"electron_barrier_ev": 2.009, "hole_barrier_ev": 1.124, "percent_with_a_gap": 100.0}, "partly_crystallised": false, "strongest_bragg_peak_of_the_cations": 0.287, "closest_pair_across_without_hydrogen": {"atoms": "S–O", "angstrom": 2.55}, "hydrogens_on_no_anion": 0, "quench_ps": 15.0, "structure_from_learned_potential": {"lattice_angstrom": [[10.97, 0.0, 0.0], [-5.485, 9.5, 0.0], [0.0, 0.0, 24.794]], "sites_fractional": [["W", 0.2135, 0.6694, 0.0682], ["S", 0.8805, 0.3372, 0.0041], ["S", 0.8818, 0.338, 0.1297], ["W", 0.382, 0.0029, 0.0705], ["S", 0.0475, 0.6714, 0.0054], ["S", 0.0461, 0.6684, 0.1314], ["W", 0.2145, 0.17, 0.0695], ["S", 0.8826, 0.8369, 0.0051], ["S", 0.8792, 0.8373, 0.131], ["W", 0.3805, 0.5035, 0.0677], ["S", 0.0495, 0.1714, 0.006], ["S", 0.0464, 0.1709, 0.1313], ["W", 0.547, 0.8363, 0.0678], ["S", 0.214, 0.504, 0.0044], ["S", 0.2141, 0.5031, 0.1307], ["W", 0.5464, 0.3369, 0.0681], ["S", 0.2177, 0.0018, 0.0088], ["S", 0.2134, 0.0031, 0.133], ["W", 0.7131, 0.6699, 0.0678], ["S", 0.3778, 0.3342, 0.0049], ["S", 0.3807, 0.3381, 0.1316], ["W", 0.8817, 0.0038, 0.0675], ["S", 0.547, 0.6705, 0.0046], ["S", 0.547, 0.67, 0.1308], ["W", 0.7144, 0.1718, 0.0675], ["S", 0.3803, 0.8379, 0.0058], ["S", 0.3804, 0.8345, 0.1319], ["W", 0.8804, 0.5036, 0.0676], ["S", 0.545, 0.1685, 0.0058], ["S", 0.5489, 0.172, 0.1316], ["W", 0.0473, 0.8361, 0.0692], ["S", 0.7131, 0.5031, 0.0049], ["S", 0.714, 0.5036, 0.1309], ["W", 0.0479, 0.3379, 0.0676], ["S", 0.7142, 0.0038, 0.0046], ["S", 0.7166, 0.0066, 0.1293], ["O", 0.0322, 0.1749, 0.6255], ["O", 0.2249, 0.7028, 0.5394], ["Sc", 0.8538, 0.0771, 0.5695], ["Sc", 0.6688, 0.774, 0.5124], ["Zn", 0.9853, 0.0473, 0.6875], ["Sc", 0.4871, 0.5042, 0.3211], ["Sc", 0.7114, 0.8044, 0.7765], ["Sc", 0.2973, 0.9063, 0.5684], ["O", 0.2976, 0.7486, 0.31], ["O", 0.6032, 0.9583, 0.556], ["O", 0.8172, 0.7174, 0.7344], ["Sc", 0.9923, 0.901, 0.8721], ["Sc", 0.6571, 0.2822, 0.7513], ["O", 0.8561, 0.2656, 0.7539], ["Sc", 0.2675, 0.1999, 0.3559], ["O", 0.8698, 0.7973, 0.4978], ["Sc", 0.019, 0.4659, 0.7282], ["O", 0.5006, 0.6813, 0.5627], ["Zn", 0.0394, 0.8335, 0.3739], ["Sc", 0.443, 0.4174, 0.4513], ["O", 0.6111, 0.4552, 0.6163], ["O", 0.1167, 0.4279, 0.7953], ["O", 0.8794, 0.2665, 0.5577], ["O", 0.2084, 0.9419, 0.7435], ["O", 0.582, 0.8732, 0.2348], ["Sc", 0.5928, 0.2936, 0.2746], ["O", 0.7011, 0.1801, 0.4446], ["Zn", 0.4941, 0.9323, 0.805], ["O", 0.23, 0.4572, 0.5906], ["Sc", 0.5827, 0.9862, 0.4776], ["Zn", 0.7088, 0.7705, 0.3739], ["Zn", 0.0868, 0.3467, 0.5377], ["O", 0.034, 0.4217, 0.4763], ["O", 0.5969, 0.5521, 0.5055], ["O", 0.3691, 0.2904, 0.5322], ["Zn", 0.3544, 0.6465, 0.5107], ["O", 0.4303, 0.063, 0.6275], ["O", 0.5244, 0.6126, 0.7776], ["Sc", 0.9431, 0.8132, 0.5772], ["Sc", 0.4068, 0.754, 0.3875], ["O", 0.4135, 0.0112, 0.5031], ["O", 0.8698, 0.0196, 0.7494], ["Sc", 0.7831, 0.5227, 0.365], ["O", 0.869, 0.6584, 0.6336], ["O", 0.3241, 0.2845, 0.6342], ["O", 0.6563, 0.2865, 0.5487], ["Sc", 0.1933, 0.6139, 0.6223], ["O", 0.5497, 0.0665, 0.7445], ["O", 0.038, 0.3691, 0.3512], ["Zn", 0.3079, 0.9967, 0.4328], ["O", 0.5147, 0.6106, 0.6592], ["O", 0.9138, 0.5636, 0.5381], ["O", 0.0236, 0.2425, 0.8766], ["O", 0.3417, 0.7814, 0.7598], ["Sc", 0.42, 0.6586, 0.7214], ["O", 0.0833, 0.1767, 0.4101], ["O", 0.3367, 0.414, 0.3793], ["O", 0.2143, 0.5183, 0.6966], ["O", 0.1469, 0.2231, 0.7325], ["O", 0.0882, 0.0762, 0.823], ["Sc", 0.7258, 0.0639, 0.7168], ["Sc", 0.3603, 0.9153, 0.6921], ["Sc", 0.1025, 0.5744, 0.3289], ["O", 0.3705, 0.5206, 0.2617], ["Zn", 0.6298, 0.1288, 0.5951], ["O", 0.7328, 0.0569, 0.6402], ["Sc", 0.1947, 0.2102, 0.8871], ["Sc", 0.1904, 0.1466, 0.5735], ["O", 0.78, 0.8548, 0.5871], ["O", 0.7421, 0.2551, 0.2327], ["O", 0.6806, 0.5259, 0.2822], ["O", 0.0342, 0.7541, 0.8512], ["Sc", 0.1582, 0.4025, 0.4197], ["Sc", 0.2634, 0.1516, 0.7689], ["O", 0.5364, 0.7204, 0.3401], ["O", 0.4275, 0.2992, 0.3037], ["O", 0.1206, 0.192, 0.2966], ["O", 0.6322, 0.5626, 0.3912], ["O", 0.6116, 0.8489, 0.7151], ["O", 0.462, 0.9564, 0.3977], ["O", 0.0439, 0.1383, 0.5237], ["O", 0.3525, 0.2847, 0.8336], ["O", 0.759, 0.075, 0.3301], ["O", 0.8021, 0.7697, 0.8416], ["Zn", 0.4816, 0.2124, 0.5071], ["O", 0.0169, 0.6376, 0.7549], ["O", 0.5126, 0.7752, 0.4581], ["Sc", 0.8124, 0.4561, 0.6078], ["Zn", 0.3374, 0.9399, 0.3167], ["Sc", 0.8242, 0.3418, 0.4929], ["O", 0.9919, 0.4915, 0.6493], ["O", 0.3505, 0.9391, 0.8493], ["Zn", 0.5108, 0.439, 0.7973], ["O", 0.9768, 0.6545, 0.3361], ["Sc", 0.1907, 0.3402, 0.6607], ["Sc", 0.9599, 0.997, 0.4593], ["O", 0.6943, 0.4408, 0.8024], ["Sc", 0.5899, 0.8236, 0.6248], ["Sc", 0.9651, 0.1569, 0.3449], ["O", 0.3947, 0.7788, 0.6489], ["O", 0.6558, 0.9283, 0.8298], ["Sc", 0.4948, 0.269, 0.6527], ["Sc", 0.1888, 0.7983, 0.7989], ["Zn", 0.1819, 0.3732, 0.2687], ["Sc", 0.0173, 0.7762, 0.6898], ["O", 0.7823, 0.983, 0.4819], ["Zn", 0.7823, 0.5904, 0.4888], ["O", 0.1802, 0.7961, 0.6438], ["O", 0.1251, 0.8241, 0.4431], ["O", 0.859, 0.513, 0.4377], ["Sc", 0.0736, 0.6356, 0.4735], ["Sc", 0.6383, 0.1349, 0.3674], ["Sc", 0.0008, 0.2023, 0.791], ["O", 0.8985, 0.8996, 0.3818], ["O", 0.0751, 0.473, 0.2527], ["O", 0.1517, 0.9543, 0.5527], ["Sc", 0.4574, 0.4809, 0.5794], ["O", 0.5137, 0.0862, 0.2925], ["O", 0.2043, 0.6153, 0.4061], ["Zn", 0.6707, 0.063, 0.2595], ["O", 0.7017, 0.3287, 0.3413], ["O", 0.4614, 0.2691, 0.7338], ["O", 0.6966, 0.3127, 0.6741], ["O", 0.0319, 0.9344, 0.6474], ["O", 0.3027, 0.4657, 0.4809], ["O", 0.1224, 0.0375, 0.9234], ["O", 0.2205, 0.9953, 0.3521], ["Sc", 0.8534, 0.6359, 0.8028], ["Zn", 0.4304, 0.7141, 0.2684], ["Zn", 0.6907, 0.6185, 0.6702], ["O", 0.3985, 0.2153, 0.4287], ["H", 0.7406, 0.5949, 0.2563], ["H", 0.1078, 0.5251, 0.2194], ["H", 0.842, 0.3175, 0.2378], ["H", 0.595, 0.8595, 0.1975], ["H", 0.9663, 0.2487, 0.9045], ["H", 0.3584, 0.9655, 0.8866], ["H", 0.0975, 0.4372, 0.8325], ["H", 0.652, 0.9037, 0.8672]]}, "structure_after_r2scan": {"lattice_angstrom": [[10.97, 0.0, 0.0], [-5.485, 9.5, 0.0], [0.0, 0.0, 24.794]], "sites_fractional": [["W", 0.2574, 0.6689, 0.0657], ["S", 0.9249, 0.3363, 0.0029], ["S", 0.9237, 0.3359, 0.1295], ["W", 0.4242, 0.0015, 0.0668], ["S", 0.0907, 0.6693, 0.0026], ["S", 0.0912, 0.6692, 0.1293], ["W", 0.2584, 0.1688, 0.0672], ["S", 0.9241, 0.8352, 0.0028], ["S", 0.9247, 0.8366, 0.1292], ["W", 0.4243, 0.5026, 0.0668], ["S", 0.0943, 0.1734, 0.0042], ["S", 0.0908, 0.1692, 0.1301], ["W", 0.591, 0.8356, 0.0662], ["S", 0.2579, 0.5018, 0.003], ["S", 0.258, 0.5037, 0.13], ["W", 0.5909, 0.3353, 0.0664], ["S", 0.2601, 0.0029, 0.0041], ["S", 0.2577, 0.0015, 0.1305], ["W", 0.7573, 0.6689, 0.0663], ["S", 0.4235, 0.3353, 0.0033], ["S", 0.4253, 0.3362, 0.1303], ["W", 0.9255, 0.0034, 0.0656], ["S", 0.5904, 0.6685, 0.003], ["S", 0.5913, 0.6696, 0.1299], ["W", 0.7577, 0.1696, 0.0661], ["S", 0.4245, 0.8359, 0.0026], ["S", 0.4229, 0.8337, 0.1292], ["W", 0.924, 0.5026, 0.0662], ["S", 0.5903, 0.1685, 0.0029], ["S", 0.5901, 0.1678, 0.1293], ["W", 0.0918, 0.8365, 0.0661], ["S", 0.7571, 0.5022, 0.0029], ["S", 0.7576, 0.5024, 0.1297], ["W", 0.0913, 0.3372, 0.067], ["S", 0.7577, 0.0027, 0.0026], ["S", 0.7593, 0.0034, 0.1288], ["O", 0.0177, 0.1703, 0.6266], ["O", 0.2094, 0.7011, 0.5396], ["Sc", 0.8407, 0.0801, 0.5711], ["Sc", 0.6563, 0.777, 0.5129], ["Zn", 0.9719, 0.0443, 0.6894], ["Sc", 0.4788, 0.511, 0.3207], ["Sc", 0.6969, 0.7974, 0.7779], ["Sc", 0.2808, 0.9051, 0.5688], ["O", 0.2893, 0.7543, 0.3093], ["O", 0.59, 0.9571, 0.5562], ["O", 0.7998, 0.7074, 0.7358], ["Sc", 0.9815, 0.8911, 0.8739], ["Sc", 0.6416, 0.2758, 0.7518], ["O", 0.8405, 0.2593, 0.7548], ["Sc", 0.262, 0.2052, 0.3559], ["O", 0.8579, 0.8001, 0.4981], ["Sc", 0.0026, 0.4593, 0.7285], ["O", 0.4869, 0.6813, 0.5632], ["Zn", 0.0301, 0.8395, 0.374], ["Sc", 0.4338, 0.4223, 0.4516], ["O", 0.5968, 0.4523, 0.6165], ["O", 0.1002, 0.421, 0.7971], ["O", 0.8671, 0.2706, 0.5598], ["O", 0.1918, 0.9325, 0.743], ["O", 0.5788, 0.8869, 0.2316], ["Sc", 0.5874, 0.3017, 0.2749], ["O", 0.6876, 0.1826, 0.4453], ["Zn", 0.4775, 0.9309, 0.8067], ["O", 0.2157, 0.4532, 0.5913], ["Sc", 0.57, 0.9879, 0.478], ["Zn", 0.7011, 0.7775, 0.3745], ["Zn", 0.073, 0.3488, 0.5375], ["O", 0.0198, 0.4194, 0.4748], ["O", 0.5864, 0.5555, 0.5057], ["O", 0.3576, 0.2934, 0.531], ["Zn", 0.3421, 0.6489, 0.5113], ["O", 0.4155, 0.0587, 0.6282], ["O", 0.5089, 0.6057, 0.7786], ["Sc", 0.9287, 0.8174, 0.5795], ["Sc", 0.3955, 0.7564, 0.3875], ["O", 0.3987, 0.011, 0.5033], ["O", 0.8552, 0.0139, 0.7518], ["Sc", 0.7733, 0.5285, 0.3658], ["O", 0.8533, 0.6551, 0.632], ["O", 0.3114, 0.2833, 0.6338], ["O", 0.641, 0.2829, 0.5498], ["Sc", 0.1797, 0.6113, 0.6231], ["O", 0.5339, 0.0605, 0.7446], ["O", 0.0388, 0.3742, 0.3473], ["Zn", 0.2958, 0.9983, 0.4332], ["O", 0.5001, 0.6072, 0.6595], ["O", 0.8982, 0.5549, 0.5373], ["O", 0.006, 0.2214, 0.8789], ["O", 0.3284, 0.7763, 0.7613], ["Sc", 0.4052, 0.6542, 0.7222], ["O", 0.0758, 0.181, 0.4104], ["O", 0.3286, 0.4184, 0.3789], ["O", 0.1983, 0.5131, 0.6972], ["O", 0.133, 0.2172, 0.7342], ["O", 0.0747, 0.0653, 0.8245], ["Sc", 0.7113, 0.0577, 0.7185], ["Sc", 0.345, 0.9117, 0.6927], ["Sc", 0.0937, 0.5818, 0.3285], ["O", 0.3588, 0.5299, 0.2634], ["Zn", 0.6129, 0.1246, 0.5963], ["O", 0.717, 0.0537, 0.6414], ["Sc", 0.1837, 0.197, 0.8867], ["Sc", 0.18, 0.1524, 0.5718], ["O", 0.7669, 0.8582, 0.5871], ["O", 0.7398, 0.2676, 0.2303], ["O", 0.6726, 0.5317, 0.2815], ["O", 0.0203, 0.7438, 0.8525], ["Sc", 0.1481, 0.404, 0.419], ["Sc", 0.2485, 0.1411, 0.7696], ["O", 0.5296, 0.7286, 0.3396], ["O", 0.4225, 0.3066, 0.3036], ["O", 0.1151, 0.1947, 0.2968], ["O", 0.6231, 0.5709, 0.3908], ["O", 0.5982, 0.8431, 0.7161], ["O", 0.4517, 0.9597, 0.3964], ["O", 0.0293, 0.1412, 0.5237], ["O", 0.3394, 0.276, 0.8342], ["O", 0.7535, 0.0846, 0.33], ["O", 0.7901, 0.7647, 0.8432], ["Zn", 0.4706, 0.2141, 0.5061], ["O", 0.0011, 0.6306, 0.7561], ["O", 0.4981, 0.7772, 0.4583], ["Sc", 0.797, 0.451, 0.6078], ["Zn", 0.3334, 0.9473, 0.3181], ["Sc", 0.8114, 0.3447, 0.4939], ["O", 0.9778, 0.4947, 0.6509], ["O", 0.3335, 0.9493, 0.846], ["Zn", 0.4947, 0.4308, 0.7963], ["O", 0.966, 0.6606, 0.3357], ["Sc", 0.1772, 0.3355, 0.6619], ["Sc", 0.9483, 1.0, 0.4601], ["O", 0.6784, 0.4329, 0.8035], ["Sc", 0.5761, 0.8216, 0.6259], ["Sc", 0.9575, 0.152, 0.3447], ["O", 0.3798, 0.774, 0.6508], ["O", 0.6361, 0.9204, 0.8302], ["Sc", 0.4806, 0.2658, 0.6527], ["Sc", 0.1737, 0.7909, 0.7987], ["Zn", 0.1688, 0.3829, 0.276], ["Sc", 0.0005, 0.7641, 0.6899], ["O", 0.7686, 0.9841, 0.4813], ["Zn", 0.7731, 0.5939, 0.4903], ["O", 0.1662, 0.7933, 0.643], ["O", 0.1122, 0.8258, 0.4434], ["O", 0.8488, 0.5166, 0.4375], ["Sc", 0.0619, 0.6355, 0.4725], ["Sc", 0.6299, 0.141, 0.3682], ["Sc", 0.9872, 0.196, 0.7928], ["O", 0.8912, 0.9112, 0.3802], ["O", 0.0653, 0.4821, 0.2513], ["O", 0.1374, 0.9578, 0.5546], ["Sc", 0.4443, 0.481, 0.5797], ["O", 0.5077, 0.0935, 0.2911], ["O", 0.1912, 0.618, 0.4053], ["Zn", 0.6673, 0.0761, 0.2599], ["O", 0.6944, 0.3346, 0.3414], ["O", 0.4454, 0.2627, 0.734], ["O", 0.6819, 0.3092, 0.6746], ["O", 0.0118, 0.925, 0.651], ["O", 0.2922, 0.4696, 0.4804], ["O", 0.1281, 0.0253, 0.9234], ["O", 0.2131, 0.9997, 0.3528], ["Sc", 0.8378, 0.6277, 0.8043], ["Zn", 0.4284, 0.7271, 0.2689], ["Zn", 0.6758, 0.6133, 0.671], ["O", 0.3935, 0.2207, 0.4284], ["H", 0.7452, 0.6035, 0.2595], ["H", 0.1083, 0.5417, 0.2203], ["H", 0.8391, 0.3312, 0.2374], ["H", 0.6447, 0.8617, 0.2172], ["H", 0.9716, 0.2685, 0.9017], ["H", 0.3332, 0.9746, 0.8831], ["H", 0.0844, 0.4428, 0.833], ["H", 0.6412, 0.9043, 0.868]]}, "definitions": "The barrier for holes is the channel's valence edge less the insulator's, and that for electrons is the insulator's conduction edge less the channel's. By our own rule, the glass's valence edge passes over one filled level for every 20 anions, which in oxides usually puts it 0.2 to 0.7 eV under the highest, and with nitrogen can put it further. Its conduction edge passes over up to as many empty levels that are spread over fewer than ten atoms.", "run_times": ["r²SCAN and HSE06 on the channel in our DFT code, 2 runs (3 to 12 atoms): 22 to 28 s each on 16 vCPUs (AMD EPYC, Intel Xeon).", "melt, quench and vibrations of the glass with PET-MAD, 6 runs (115 atoms): 2,001 to 2,467 s each on 4 vCPUs (AMD EPYC).", "r²SCAN relaxation of the glass in our DFT code, 6 runs (115 atoms): 135 to 514 s each on 16 vCPUs (AMD EPYC, Intel Xeon).", "levels of the glass in our DFT code, once with HSE06 and twice with dielectric-dependent PBE0, 6 runs (115 atoms): 299 to 653 s each on 16 vCPUs (AMD EPYC, Intel Xeon).", "melt and quench of the film with PET-MAD, 16 runs (139 atoms): 829 to 2,137 s each on 4 vCPUs (AMD EPYC, Intel Xeon).", "relaxation of the sheet on the film with PET-MAD and D3, 16 runs (175 atoms): 298 to 746 s each on 4 vCPUs (AMD EPYC, Intel Xeon).", "r²SCAN+rVV10 relaxation of the stack in our DFT code, 16 runs (175 atoms): 51 to 235 s each on 16 vCPUs (AMD EPYC, Intel Xeon)."]}